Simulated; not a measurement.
{"series": "interstitial H beside site 65 in a stack of amorphous HfO₂ on amorphous InGa₃Zn₂O₈, and in stacks made from the same glass, by the channel's share of In among In and Ga", "what_changes": "the channel's share of In among In and Ga, and with it the glass's own bonds and built-in field, as it rearranged when its cations were replaced. So a change between members is partly an accident of this small cell, and needn't have the sign of the mean over a film", "about": "These values are gathered from the members' own records, and the series may have further members that aren't given here. A pair of members is compared in the methods that have both. The methods disagree on it if two put it in opposite orders, each by more than any stated margin, and it's otherwise too close to tell if one is within that margin. Signs are counted likewise. A percentage is null where the mean size is within the margin. Agreement between methods doesn't show that they're right.", "quantities": [{"quantity": "the formation energy of charge 0, in eV, with atoms exchanged with their elements", "methods_and_checks": ["Plane-wave PAW DFT, with waves that fade out about a cutoff of 510 eV and end at 561, the one k-point (¼, ¼, ¼) and 0.01 eV of Gaussian smearing. The meta-GGA r²SCAN and the screened hybrid HSE06 each relaxed all the atoms, at a fixed lattice. Each cell is a periodic stack of 200 to 350 atoms or so, and a charge's images are corrected for in a model of layered dielectrics. Each charge has the lowest form that a search found near that site with the charge kept at the defect. Where a level lies outside the stack's gap, one of its charges is only metastable, and may lie several eV over a form that gives its carrier to the bands. A layer's band edges are calculated apart, in the same functional on a k-mesh, and lined up by the potential at its inner atoms. They are the bulk material's, and lack a thin layer's confinement, though a monolayer's are those of the lone sheet. A crystal's have r²SCAN's shift from spin–orbit coupling, which nothing else has, and a glass's lie in the tails of its bands. Against 10 measured levels of dangling bonds at Si and SiC under SiO₂, HSE06 was 0.58 eV off on average (28% of the gap). That failed our check, as it did no better between like cases than predicting no change. On Si its +1/0 levels were on average 0.31 eV too low (28%), and its 0/−1 levels 0.13 eV too high (12%). On SiC those of a C adatom over a second-layer C, which may not be the measured centre, were 2.01 eV too high (62%). Against 46 measured levels of main-group defects in bulk crystals, placed in the middle of such stacks' channels, HSE06 gave a value for 43, and was 0.13 eV off on average (7% of the gap). That missed our marks, but beat predicting no change between like cases. Against 24 measured levels of transition metals placed likewise, HSE06 was 0.18 eV off on average (13% of the gap). That passed our check. Against 9 measured levels in insulators, which are less surely assigned, HSE06 gave a value for 7, and was 0.54 eV off on average (8% of the insulator's calculated gap), mostly too low. That missed our marks, but beat predicting no change between like cases. Against 36 measured valence offsets at insulators, HSE06 was 0.73 eV off on average (36% of their size), mostly too low. That missed our marks, but beat predicting no change between like cases. HSE06's isotropic hyperfine couplings were a median of 22% from 9 measured ones. That missed our marks, but beat predicting no change between like cases."], "members": [{"member": "25%: interstitial H, 4.9 Å into the amorphous InGa₃Zn₂O₈ from interface 1, amorphous InGa₃Zn₂O₈ under amorphous HfO₂ (started beside O65), from the valence edge of amorphous InGa₃Zn₂O₈", "note": "In a cell of twice the area, charge 0 didn't stay at the defect or gave no result, so it may be bound only by the small cell.", "HSE06": 2.51, "HISS": 2.53, "r²SCAN": 2.25}, {"member": "75%: interstitial H, 6.3 Å into the amorphous In₃GaZn₂O₈ from interface 1, amorphous In₃GaZn₂O₈ under amorphous HfO₂ (started beside O65), from the valence edge of amorphous In₃GaZn₂O₈", "note": "In charge 0 and −1 the atoms ended in different forms in HSE06 and r²SCAN, so part of their difference is one of structure.", "HSE06": 2.31, "HISS": 2.36, "r²SCAN": 2.07}], "agreement": {"margin": 0.05, "all methods": {"on_each_member's_sign": {"agree": 2, "disagree": 0}, "on_each_pair's_order": {"agree": 1, "disagree": 0}}, "HISS against HSE06": {"on_each_member's_sign": {"agree": 2, "disagree": 0}, "on_each_pair's_order": {"agree": 1, "disagree": 0}, "mean_difference": 0.035, "mean_absolute_difference_as_percent_of_the_mean_size": 1.5, "mean_absolute_difference_in_changes_between_members_as_percent_of_their_mean_size": 15.0}, "r²SCAN against HSE06": {"on_each_member's_sign": {"agree": 2, "disagree": 0}, "on_each_pair's_order": {"agree": 1, "disagree": 0}, "mean_difference": -0.25, "mean_absolute_difference_as_percent_of_the_mean_size": 10.4, "mean_absolute_difference_in_changes_between_members_as_percent_of_their_mean_size": 10.0}}}, {"quantity": "the formation energy of charge −1, in eV, with atoms exchanged with their elements and the Fermi level at the valence edge that each member names", "methods_and_checks": ["Plane-wave PAW DFT, with waves that fade out about a cutoff of 510 eV and end at 561, the one k-point (¼, ¼, ¼) and 0.01 eV of Gaussian smearing. The meta-GGA r²SCAN and the screened hybrid HSE06 each relaxed all the atoms, at a fixed lattice. Each cell is a periodic stack of 200 to 350 atoms or so, and a charge's images are corrected for in a model of layered dielectrics. Each charge has the lowest form that a search found near that site with the charge kept at the defect. Where a level lies outside the stack's gap, one of its charges is only metastable, and may lie several eV over a form that gives its carrier to the bands. A layer's band edges are calculated apart, in the same functional on a k-mesh, and lined up by the potential at its inner atoms. They are the bulk material's, and lack a thin layer's confinement, though a monolayer's are those of the lone sheet. A crystal's have r²SCAN's shift from spin–orbit coupling, which nothing else has, and a glass's lie in the tails of its bands. Against 10 measured levels of dangling bonds at Si and SiC under SiO₂, HSE06 was 0.58 eV off on average (28% of the gap). That failed our check, as it did no better between like cases than predicting no change. On Si its +1/0 levels were on average 0.31 eV too low (28%), and its 0/−1 levels 0.13 eV too high (12%). On SiC those of a C adatom over a second-layer C, which may not be the measured centre, were 2.01 eV too high (62%). Against 46 measured levels of main-group defects in bulk crystals, placed in the middle of such stacks' channels, HSE06 gave a value for 43, and was 0.13 eV off on average (7% of the gap). That missed our marks, but beat predicting no change between like cases. Against 24 measured levels of transition metals placed likewise, HSE06 was 0.18 eV off on average (13% of the gap). That passed our check. Against 9 measured levels in insulators, which are less surely assigned, HSE06 gave a value for 7, and was 0.54 eV off on average (8% of the insulator's calculated gap), mostly too low. That missed our marks, but beat predicting no change between like cases. Against 36 measured valence offsets at insulators, HSE06 was 0.73 eV off on average (36% of their size), mostly too low. That missed our marks, but beat predicting no change between like cases. HSE06's isotropic hyperfine couplings were a median of 22% from 9 measured ones. That missed our marks, but beat predicting no change between like cases."], "members": [{"member": "25%: interstitial H, 5.3 Å into the amorphous InGa₃Zn₂O₈ from interface 1, amorphous InGa₃Zn₂O₈ under amorphous HfO₂ (started beside O65), from the valence edge of amorphous InGa₃Zn₂O₈", "note": "In a cell of twice the area, charge 0 didn't stay at the defect or gave no result, so it may be bound only by the small cell.", "HSE06": 4.01, "HISS": 4.54, "r²SCAN": 3.05}, {"member": "50%: interstitial H, 6.5 Å into the amorphous InGaZnO₄ from interface 1, amorphous InGaZnO₄ under amorphous HfO₂ (started beside O65), from the valence edge of amorphous InGaZnO₄", "note": "In charge −1 the atoms ended in different forms in HSE06 and r²SCAN, so part of their difference is one of structure. In HSE06's charge −1 the H is no atom or hydride, but still a proton on an anion, and each electron beyond charge +1 lies on the stack's own atoms beside it.", "HSE06": 3.36, "HISS": 3.98, "r²SCAN": 2.52}, {"member": "75%: interstitial H, 4.4 Å into the amorphous In₃GaZn₂O₈ from interface 2, amorphous In₃GaZn₂O₈ over amorphous HfO₂ (started beside O65), from the valence edge of amorphous In₃GaZn₂O₈", "note": "In charge 0 and −1 the atoms ended in different forms in HSE06 and r²SCAN, so part of their difference is one of structure.", "HSE06": 3.55, "HISS": 3.99, "r²SCAN": 2.71}], "agreement": {"margin": 0.05, "all methods": {"on_each_member's_sign": {"agree": 3, "disagree": 0}, "on_each_pair's_order": {"agree": 2, "disagree": 0, "too_close_to_tell": 1}}, "HISS against HSE06": {"on_each_member's_sign": {"agree": 3, "disagree": 0}, "on_each_pair's_order": {"agree": 2, "disagree": 0, "too_close_to_tell": 1}, "mean_difference": 0.53, "mean_absolute_difference_as_percent_of_the_mean_size": 14.6, "mean_absolute_difference_in_changes_between_members_as_percent_of_their_mean_size": 27.7}, "r²SCAN against HSE06": {"on_each_member's_sign": {"agree": 3, "disagree": 0}, "on_each_pair's_order": {"agree": 3, "disagree": 0}, "mean_difference": -0.88, "mean_absolute_difference_as_percent_of_the_mean_size": 24.2, "mean_absolute_difference_in_changes_between_members_as_percent_of_their_mean_size": 18.5}}}, {"quantity": "the formation energy of charge +1, in eV, with atoms exchanged with their elements and the Fermi level at the valence edge that each member names", "methods_and_checks": ["Plane-wave PAW DFT, with waves that fade out about a cutoff of 510 eV and end at 561, the one k-point (¼, ¼, ¼) and 0.01 eV of Gaussian smearing. The meta-GGA r²SCAN and the screened hybrid HSE06 each relaxed all the atoms, at a fixed lattice. Each cell is a periodic stack of 200 to 350 atoms or so, and a charge's images are corrected for in a model of layered dielectrics. Each charge has the lowest form that a search found near that site with the charge kept at the defect. Where a level lies outside the stack's gap, one of its charges is only metastable, and may lie several eV over a form that gives its carrier to the bands. A layer's band edges are calculated apart, in the same functional on a k-mesh, and lined up by the potential at its inner atoms. They are the bulk material's, and lack a thin layer's confinement, though a monolayer's are those of the lone sheet. A crystal's have r²SCAN's shift from spin–orbit coupling, which nothing else has, and a glass's lie in the tails of its bands. Against 10 measured levels of dangling bonds at Si and SiC under SiO₂, HSE06 was 0.58 eV off on average (28% of the gap). That failed our check, as it did no better between like cases than predicting no change. On Si its +1/0 levels were on average 0.31 eV too low (28%), and its 0/−1 levels 0.13 eV too high (12%). On SiC those of a C adatom over a second-layer C, which may not be the measured centre, were 2.01 eV too high (62%). Against 46 measured levels of main-group defects in bulk crystals, placed in the middle of such stacks' channels, HSE06 gave a value for 43, and was 0.13 eV off on average (7% of the gap). That missed our marks, but beat predicting no change between like cases. Against 24 measured levels of transition metals placed likewise, HSE06 was 0.18 eV off on average (13% of the gap). That passed our check. Against 9 measured levels in insulators, which are less surely assigned, HSE06 gave a value for 7, and was 0.54 eV off on average (8% of the insulator's calculated gap), mostly too low. That missed our marks, but beat predicting no change between like cases. Against 36 measured valence offsets at insulators, HSE06 was 0.73 eV off on average (36% of their size), mostly too low. That missed our marks, but beat predicting no change between like cases. HSE06's isotropic hyperfine couplings were a median of 22% from 9 measured ones. That missed our marks, but beat predicting no change between like cases."], "members": [{"member": "25%: interstitial H, 6.8 Å into the amorphous InGa₃Zn₂O₈ from interface 1, amorphous InGa₃Zn₂O₈ under amorphous HfO₂ (started beside O65), from the valence edge of amorphous InGa₃Zn₂O₈", "note": "In a cell of twice the area, charge 0 didn't stay at the defect or gave no result, so it may be bound only by the small cell.", "HSE06": -3.55, "HISS": -4.15, "r²SCAN": -2.56}, {"member": "50%: interstitial H, 6.8 Å into the amorphous InGaZnO₄ from interface 1, amorphous InGaZnO₄ under amorphous HfO₂ (started beside O65), from the valence edge of amorphous InGaZnO₄", "note": "In charge −1 the atoms ended in different forms in HSE06 and r²SCAN, so part of their difference is one of structure. In HSE06's charge −1 the H is no atom or hydride, but still a proton on an anion, and each electron beyond charge +1 lies on the stack's own atoms beside it.", "HSE06": -3.3, "HISS": -3.94}, {"member": "75%: interstitial H, 6.2 Å into the amorphous In₃GaZn₂O₈ from interface 2, amorphous In₃GaZn₂O₈ over amorphous HfO₂ (started beside O65), from the valence edge of amorphous In₃GaZn₂O₈", "note": "In charge 0 and −1 the atoms ended in different forms in HSE06 and r²SCAN, so part of their difference is one of structure.", "HISS": -3.52, "r²SCAN": -1.8}]}, {"quantity": "the level +1/0, in eV over the valence edge that each member names", "methods_and_checks": ["Plane-wave PAW DFT, with waves that fade out about a cutoff of 510 eV and end at 561, the one k-point (¼, ¼, ¼) and 0.01 eV of Gaussian smearing. The meta-GGA r²SCAN and the screened hybrid HSE06 each relaxed all the atoms, at a fixed lattice. Each cell is a periodic stack of 200 to 350 atoms or so, and a charge's images are corrected for in a model of layered dielectrics. Each charge has the lowest form that a search found near that site with the charge kept at the defect. Where a level lies outside the stack's gap, one of its charges is only metastable, and may lie several eV over a form that gives its carrier to the bands. A layer's band edges are calculated apart, in the same functional on a k-mesh, and lined up by the potential at its inner atoms. They are the bulk material's, and lack a thin layer's confinement, though a monolayer's are those of the lone sheet. A crystal's have r²SCAN's shift from spin–orbit coupling, which nothing else has, and a glass's lie in the tails of its bands. Against 10 measured levels of dangling bonds at Si and SiC under SiO₂, HSE06 was 0.58 eV off on average (28% of the gap). That failed our check, as it did no better between like cases than predicting no change. On Si its +1/0 levels were on average 0.31 eV too low (28%), and its 0/−1 levels 0.13 eV too high (12%). On SiC those of a C adatom over a second-layer C, which may not be the measured centre, were 2.01 eV too high (62%). Against 46 measured levels of main-group defects in bulk crystals, placed in the middle of such stacks' channels, HSE06 gave a value for 43, and was 0.13 eV off on average (7% of the gap). That missed our marks, but beat predicting no change between like cases. Against 24 measured levels of transition metals placed likewise, HSE06 was 0.18 eV off on average (13% of the gap). That passed our check. Against 9 measured levels in insulators, which are less surely assigned, HSE06 gave a value for 7, and was 0.54 eV off on average (8% of the insulator's calculated gap), mostly too low. That missed our marks, but beat predicting no change between like cases. Against 36 measured valence offsets at insulators, HSE06 was 0.73 eV off on average (36% of their size), mostly too low. That missed our marks, but beat predicting no change between like cases. HSE06's isotropic hyperfine couplings were a median of 22% from 9 measured ones. That missed our marks, but beat predicting no change between like cases."], "members": [{"member": "25%: interstitial H, in charge +1, 6.8 Å into the amorphous InGa₃Zn₂O₈ from interface 1, amorphous InGa₃Zn₂O₈ under amorphous HfO₂; in charge 0, 4.9 Å into the amorphous InGa₃Zn₂O₈ from interface 1, amorphous InGa₃Zn₂O₈ under amorphous HfO₂ (started beside O65), from the valence edge of amorphous InGa₃Zn₂O₈", "note": "In HSE06 these two charges are never the lowest together. In a cell of twice the area, charge 0 didn't stay at the defect or gave no result, so it may be bound only by the small cell.", "HSE06": 6.06, "HISS": 6.68, "TASK": 5.23, "r²SCAN": 4.81}, {"member": "75%: interstitial H, in charge +1, 6.2 Å into the amorphous In₃GaZn₂O₈ from interface 2, amorphous In₃GaZn₂O₈ over amorphous HfO₂; in charge 0, 6.3 Å into the amorphous In₃GaZn₂O₈ from interface 1, amorphous In₃GaZn₂O₈ under amorphous HfO₂ (started beside O65), from the valence edge of amorphous In₃GaZn₂O₈", "note": "In HSE06 these two charges are never the lowest together. In charge 0 and −1 the atoms ended in different forms in HSE06 and r²SCAN, so part of their difference is one of structure.", "HSE06": 5.17, "HISS": 5.88, "TASK": 4.16, "r²SCAN": 3.87}], "agreement": {"margin": 0.05, "HISS against HSE06": {"on_each_member's_sign": {"agree": 2, "disagree": 0}, "on_each_pair's_order": {"agree": 1, "disagree": 0}, "mean_difference": 0.665, "mean_absolute_difference_as_percent_of_the_mean_size": 11.8, "mean_absolute_difference_in_changes_between_members_as_percent_of_their_mean_size": 10.1}, "TASK against HSE06": {"on_each_member's_sign": {"agree": 2, "disagree": 0}, "on_each_pair's_order": {"agree": 1, "disagree": 0}, "mean_difference": -0.92, "mean_absolute_difference_as_percent_of_the_mean_size": 16.4, "mean_absolute_difference_in_changes_between_members_as_percent_of_their_mean_size": 20.2}, "r²SCAN against HSE06": {"on_each_member's_sign": {"agree": 2, "disagree": 0}, "on_each_pair's_order": {"agree": 1, "disagree": 0}, "mean_difference": -1.27, "mean_absolute_difference_as_percent_of_the_mean_size": 22.7, "mean_absolute_difference_in_changes_between_members_as_percent_of_their_mean_size": 5.6}}}, {"quantity": "the level +1/−1, in eV over the valence edge that each member names", "methods_and_checks": ["Plane-wave PAW DFT, with waves that fade out about a cutoff of 510 eV and end at 561, the one k-point (¼, ¼, ¼) and 0.01 eV of Gaussian smearing. The meta-GGA r²SCAN and the screened hybrid HSE06 each relaxed all the atoms, at a fixed lattice. Each cell is a periodic stack of 200 to 350 atoms or so, and a charge's images are corrected for in a model of layered dielectrics. Each charge has the lowest form that a search found near that site with the charge kept at the defect. Where a level lies outside the stack's gap, one of its charges is only metastable, and may lie several eV over a form that gives its carrier to the bands. A layer's band edges are calculated apart, in the same functional on a k-mesh, and lined up by the potential at its inner atoms. They are the bulk material's, and lack a thin layer's confinement, though a monolayer's are those of the lone sheet. A crystal's have r²SCAN's shift from spin–orbit coupling, which nothing else has, and a glass's lie in the tails of its bands. Against 10 measured levels of dangling bonds at Si and SiC under SiO₂, HSE06 was 0.58 eV off on average (28% of the gap). That failed our check, as it did no better between like cases than predicting no change. On Si its +1/0 levels were on average 0.31 eV too low (28%), and its 0/−1 levels 0.13 eV too high (12%). On SiC those of a C adatom over a second-layer C, which may not be the measured centre, were 2.01 eV too high (62%). Against 46 measured levels of main-group defects in bulk crystals, placed in the middle of such stacks' channels, HSE06 gave a value for 43, and was 0.13 eV off on average (7% of the gap). That missed our marks, but beat predicting no change between like cases. Against 24 measured levels of transition metals placed likewise, HSE06 was 0.18 eV off on average (13% of the gap). That passed our check. Against 9 measured levels in insulators, which are less surely assigned, HSE06 gave a value for 7, and was 0.54 eV off on average (8% of the insulator's calculated gap), mostly too low. That missed our marks, but beat predicting no change between like cases. Against 36 measured valence offsets at insulators, HSE06 was 0.73 eV off on average (36% of their size), mostly too low. That missed our marks, but beat predicting no change between like cases. HSE06's isotropic hyperfine couplings were a median of 22% from 9 measured ones. That missed our marks, but beat predicting no change between like cases."], "members": [{"member": "25%: interstitial H, in charge +1, 6.8 Å into the amorphous InGa₃Zn₂O₈ from interface 1, amorphous InGa₃Zn₂O₈ under amorphous HfO₂; in charge −1, 5.3 Å into the amorphous InGa₃Zn₂O₈ from interface 1, amorphous InGa₃Zn₂O₈ under amorphous HfO₂ (started beside O65), from the valence edge of amorphous InGa₃Zn₂O₈", "note": "In a cell of twice the area, charge 0 didn't stay at the defect or gave no result, so it may be bound only by the small cell.", "HSE06": 3.78, "HISS": 4.34, "TASK": 2.9, "r²SCAN": 2.81}, {"member": "50%: interstitial H, in charge +1, 6.8 Å into the amorphous InGaZnO₄ from interface 1, amorphous InGaZnO₄ under amorphous HfO₂; in charge −1, 6.5 Å into the amorphous InGaZnO₄ from interface 1, amorphous InGaZnO₄ under amorphous HfO₂ (started beside O65), from the valence edge of amorphous InGaZnO₄", "note": "In charge −1 the atoms ended in different forms in HSE06 and r²SCAN, so part of their difference is one of structure. In HSE06's charge −1 the H is no atom or hydride, but still a proton on an anion, and each electron beyond charge +1 lies on the stack's own atoms beside it.", "HSE06": 3.33, "HISS": 3.96, "r²SCAN": 2.42}, {"member": "75%: interstitial H, in charge +1, 6.2 Å into the amorphous In₃GaZn₂O₈ from interface 2, amorphous In₃GaZn₂O₈ over amorphous HfO₂; in charge −1, 4.4 Å into the amorphous In₃GaZn₂O₈ from interface 2, amorphous In₃GaZn₂O₈ over amorphous HfO₂ (started beside O65), from the valence edge of amorphous In₃GaZn₂O₈", "note": "In charge 0 and −1 the atoms ended in different forms in HSE06 and r²SCAN, so part of their difference is one of structure.", "HSE06": 3.2, "HISS": 3.76, "TASK": 2.34, "r²SCAN": 2.26}]}, {"quantity": "the level 0/−1, in eV over the valence edge that each member names", "methods_and_checks": ["Plane-wave PAW DFT, with waves that fade out about a cutoff of 510 eV and end at 561, the one k-point (¼, ¼, ¼) and 0.01 eV of Gaussian smearing. The meta-GGA r²SCAN and the screened hybrid HSE06 each relaxed all the atoms, at a fixed lattice. Each cell is a periodic stack of 200 to 350 atoms or so, and a charge's images are corrected for in a model of layered dielectrics. Each charge has the lowest form that a search found near that site with the charge kept at the defect. Where a level lies outside the stack's gap, one of its charges is only metastable, and may lie several eV over a form that gives its carrier to the bands. A layer's band edges are calculated apart, in the same functional on a k-mesh, and lined up by the potential at its inner atoms. They are the bulk material's, and lack a thin layer's confinement, though a monolayer's are those of the lone sheet. A crystal's have r²SCAN's shift from spin–orbit coupling, which nothing else has, and a glass's lie in the tails of its bands. Against 10 measured levels of dangling bonds at Si and SiC under SiO₂, HSE06 was 0.58 eV off on average (28% of the gap). That failed our check, as it did no better between like cases than predicting no change. On Si its +1/0 levels were on average 0.31 eV too low (28%), and its 0/−1 levels 0.13 eV too high (12%). On SiC those of a C adatom over a second-layer C, which may not be the measured centre, were 2.01 eV too high (62%). Against 46 measured levels of main-group defects in bulk crystals, placed in the middle of such stacks' channels, HSE06 gave a value for 43, and was 0.13 eV off on average (7% of the gap). That missed our marks, but beat predicting no change between like cases. Against 24 measured levels of transition metals placed likewise, HSE06 was 0.18 eV off on average (13% of the gap). That passed our check. Against 9 measured levels in insulators, which are less surely assigned, HSE06 gave a value for 7, and was 0.54 eV off on average (8% of the insulator's calculated gap), mostly too low. That missed our marks, but beat predicting no change between like cases. Against 36 measured valence offsets at insulators, HSE06 was 0.73 eV off on average (36% of their size), mostly too low. That missed our marks, but beat predicting no change between like cases. HSE06's isotropic hyperfine couplings were a median of 22% from 9 measured ones. That missed our marks, but beat predicting no change between like cases."], "members": [{"member": "25%: interstitial H, in charge 0, 4.9 Å into the amorphous InGa₃Zn₂O₈ from interface 1, amorphous InGa₃Zn₂O₈ under amorphous HfO₂; in charge −1, 5.3 Å into the amorphous InGa₃Zn₂O₈ from interface 1, amorphous InGa₃Zn₂O₈ under amorphous HfO₂ (started beside O65), from the valence edge of amorphous InGa₃Zn₂O₈", "note": "In HSE06 these two charges are never the lowest together. In a cell of twice the area, charge 0 didn't stay at the defect or gave no result, so it may be bound only by the small cell.", "HSE06": 1.5, "HISS": 2.01, "TASK": 0.57, "r²SCAN": 0.8}, {"member": "75%: interstitial H, in charge 0, 6.3 Å into the amorphous In₃GaZn₂O₈ from interface 1, amorphous In₃GaZn₂O₈ under amorphous HfO₂; in charge −1, 4.4 Å into the amorphous In₃GaZn₂O₈ from interface 2, amorphous In₃GaZn₂O₈ over amorphous HfO₂ (started beside O65), from the valence edge of amorphous In₃GaZn₂O₈", "note": "In HSE06 these two charges are never the lowest together. In charge 0 and −1 the atoms ended in different forms in HSE06 and r²SCAN, so part of their difference is one of structure.", "HSE06": 1.24, "HISS": 1.63, "TASK": 0.52, "r²SCAN": 0.64}], "agreement": {"margin": 0.05, "HISS against HSE06": {"on_each_member's_sign": {"agree": 2, "disagree": 0}, "on_each_pair's_order": {"agree": 1, "disagree": 0}, "mean_difference": 0.45, "mean_absolute_difference_as_percent_of_the_mean_size": 32.8, "mean_absolute_difference_in_changes_between_members_as_percent_of_their_mean_size": 46.2}, "TASK against HSE06": {"on_each_member's_sign": {"agree": 2, "disagree": 0}, "on_each_pair's_order": {"agree": 0, "disagree": 0, "too_close_to_tell": 1}, "mean_difference": -0.825, "mean_absolute_difference_as_percent_of_the_mean_size": 60.2, "mean_absolute_difference_in_changes_between_members_as_percent_of_their_mean_size": 80.8}, "r²SCAN against HSE06": {"on_each_member's_sign": {"agree": 2, "disagree": 0}, "on_each_pair's_order": {"agree": 1, "disagree": 0}, "mean_difference": -0.65, "mean_absolute_difference_as_percent_of_the_mean_size": 47.4, "mean_absolute_difference_in_changes_between_members_as_percent_of_their_mean_size": 38.5}}}]}